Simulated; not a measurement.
{"formula": "SrCu3Zr4O12", "space_group": "Im-3", "property": "magnetic ground state among collinear orders", "method": {"name": "r²SCAN+U (U = 3 eV on Cu)", "program": "dft", "known_error": "It can choose the wrong order, or give one to a crystal that really has none, and on three antiferromagnets of divalent Cu in our tests, r²SCAN with a U made the strongest coupling 1.3 to 1.9 times the measured one. Its competing phases and elements may have used any of our builds. Put on one zero, their energies agreed within 0.13 meV per atom in nine of ten, but about one magnetic run in fifty ended in another state."}, "notes": ["The moments are spins alone, and a site's is that within a sphere whose radius is about 0.4 of its atom's shortest bond.", "In our tests on ten oxides and oxychlorides of divalent Cu, the gap in r²SCAN with a U missed measured ones by 0.4 eV on average, and was from 1.0 too narrow to 0.4 too wide."], "caution": "Some of these results are doubtful; see the notes after them.", "values": {"magnetic_order": "antiferromagnetic", "kind_of_order_is_decided_in_this_method": true, "net_moment_μB_per_formula_unit": 0.0, "site_moments_μB": {"Cu": [0.69, -0.69], "O": [0.07, -0.07]}, "list_of_orders": [{"order": "the ground state's order (spins opposed in all of the Cu–Cu pairs at 3.90 Å)", "energy_meV_per_magnetic_atom": -2.6}, {"order": "spins opposed in 1/3 of the Cu–Cu pairs at 3.90 Å", "energy_meV_per_magnetic_atom": -1.5}, {"order": "parallel spins", "energy_meV_per_magnetic_atom": 0}, {"order": "spins opposed in 2/3 of the Cu–Cu pairs at 3.90 Å", "energy_meV_per_magnetic_atom": 1.6}]}, "structure": {"cell": {"a": 7.806}, "sites": [["Sr", "2a", 0, 0, 0], ["Cu", "6b", 0, 0.5, 0.5], ["Zr", "8c", 0.25, 0.25, 0.25], ["O", "24g", 0, 0.1693, 0.3096]], "relaxed_in": "r²SCAN+U (U = 3 eV on Cu)", "starting_structure": "a calculated one from the Alexandria database"}, "ground_state": {"method": "r²SCAN+U", "program": "dft", "energy_above_hull_meV_per_atom": 58}, "notes_on_the_results": {"notes": ["By their coarse meshes of k-points, the list's energies can be several meV off.", "Spins are opposed in all of the Cu–Cu pairs at 3.90 Å and in none at 5.52 Å. The spins form alternating (111) layers, 2.3 Å apart.", "This is the lowest state found from five collinear starts. The list's distances and energies, per Cu, are from rougher runs with fewer k-points, on the structure relaxed from parallel spins. With the full k-points, and relaxed only where that promised a gain, this state lies 2.6 meV per Cu below parallel spins. Relaxing this order promised next to no gain, so its structure is the one to which the parallel start relaxed. The list leaves out the state without moments, which lies at +614.", "The electrons with a U may settle in several states, and this is the lowest that a search found in this cell."]}}